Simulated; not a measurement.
{"formula": "Zr2AlN", "space_group": "R-3m", "property": "plasma frequency and Fermi velocity", "method": {"name": "r²SCAN", "program": "The DFT code and BoltzTraP2 26.3.1", "known_error": "In our tests on 28 metals, its plasma frequencies missed the measured ones by 13% in the median and were mostly too high, most of all in the magnets Fe and FeSn, at 1.7 and 2.6 times the measured."}, "notes": ["BoltzTraP2 interpolated the bands from 1030 irreducible k-points. The sums over the Fermi surface are at 300 K, without spin–orbit coupling. The plasma frequency is Drude's, unscreened. All electrons are taken to have one mean free path λ, which isn't calculated. Correlations that make electrons heavier are left out."], "caution": "The crystal's structure or ground state is in some doubt; see the notes after the results.", "structure": {"cell": {"a": 3.236, "c": 21.738}, "sites": [["Zr", "6c", 0, 0, 0.2257], ["Al", "3a", 0, 0, 0], ["N", "3b", 0, 0, 0.5]], "relaxed_in": "r²SCAN", "starting_structure": "a calculated one from the Alexandria database"}, "values": {"plasma_frequency_eV": 4.13, "rms_fermi_velocity_1e5_m_per_s": 5.52, "resistivity_times_mean_free_path_1e-16_ohm_m2": 17.0, "lowest_plasma_frequency_eV": 4.12, "highest_plasma_frequency_eV": 4.13, "resistivity_times_mean_free_path_along_best_axis_1e-16_ohm_m2": 16.1, "resistivity_times_mean_free_path_along_worst_axis_1e-16_ohm_m2": 17.4}, "ground_state": {"method": "r²SCAN", "program": "dft", "energy_above_hull_meV_per_atom": 112, "magnetic_order": "none"}, "notes_on_the_results": {"notes": ["The plasma frequency is 4.13 eV in the ab plane and 4.12 along c, with a root mean square of 4.13. On their own k-mesh, these sums have 0.35 states per eV and atom at the Fermi level.", "The resistivity times λ is 17.4 × 10⁻¹⁶ Ω m² in the ab plane and 16.1 along c, with a harmonic mean of 17.0.", "The remaining notes are on the crystal's structure and ground state.", "Another structure of this formula, one from the Materials Project in space group P6_3/mmc, lies 55 meV per atom below the crystal."]}, "run_times": {"this_property": ["r²SCAN single point with band energies, 4 runs (4 atoms, 722 k-points): from 8 s (bands at 144 k-points) to 11 s (bands at 320 k-points) on 4 vCPUs (AMD EPYC), summing to 40 s.", "r²SCAN single point with band energies (4 atoms, 722 k-points, bands at 1,030 k-points): 7 s on 16 vCPUs (AMD EPYC).", "BoltzTraP2, band interpolation and Boltzmann transport, 3 runs (4 atoms, 4 bands): from 6 s (319 irreducible k-points) to 13 s (1,030 irreducible k-points) on 4 vCPUs, summing to 26 s.", "Together these used 6.3 vCPU-minutes."]}}